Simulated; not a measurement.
{"formula": "La2CF2", "space_group": "P-3m1", "property": "elastic stiffness", "method": {"name": "r²SCAN, from the stresses under strains of about 1% with the atoms relaxed, at 0 K", "program": "dft", "known_error": "In our tests of r²SCAN on semiconductors and insulators without moments, the bulk modulus was typically 6% from the measured one (167 crystals), and the shear modulus 4%, mostly too high (57)."}, "notes": ["The constants are the independent ones, in Voigt's notation, with x along a and y in the plane of a and b.", "The first three moduli are a polycrystal's, as Hill's means of Reuss's and Voigt's bounds, and they give the sound speeds and the Debye temperature. The hydrostatic bulk modulus is a single crystal's, in the limit of zero pressure. The minimum conductivity is Cahill's estimate of what vibrations alone would carry in the same solid fully disordered, at high temperature, and isn't the crystal's.", "An elastically stable crystal can still have unstable vibrations."], "values": {"bulk_modulus_GPa": 101, "shear_modulus_GPa": 48.9, "young_modulus_GPa": 126, "poisson_ratio": 0.29, "elastically_stable": true, "elastic_constants_GPa": {"C11": 169, "C12": 76.5, "C13": 64.9, "C33": 159, "C44": 51.5, "C14": 4.7}, "density_g_per_cm3": 5.97, "hydrostatic_bulk_modulus_GPa": 101, "bulk_modulus_bounds_GPa": [101, 101], "shear_modulus_bounds_GPa": [48.7, 49.2], "universal_anisotropy_index": 0.06, "bulk_over_shear_modulus": 2.06, "young_moduli_along_x_y_z_GPa": [124, 124, 125], "linear_compressibilities_along_x_y_z_per_TPa": [3.08, 3.08, 3.78], "longitudinal_sound_speed_km_per_s": 5.28, "transverse_sound_speed_km_per_s": 2.86, "mean_sound_speed_km_per_s": 3.19, "debye_temperature_K": 361, "minimum_lattice_thermal_conductivity_W_per_m_K": 0.88}, "structure": {"cell": {"a": 3.948, "c": 6.756}, "sites": [["La", "2d", "1/3", "2/3", 0.219], ["C", "1a", 0, 0, 0], ["F", "2d", "1/3", "2/3", 0.6133]], "relaxed_in": "r²SCAN", "starting_structure": "a calculated one from the Open Quantum Materials Database"}, "ground_state": {"method": "r²SCAN", "program": "dft", "energy_above_hull_meV_per_atom": 4, "magnetic_order": "none"}, "notes_on_the_results": {"notes": ["The remaining notes are on the crystal's structure and ground state.", "At its size, the gap in r²SCAN is typically 20 to 40% too narrow, by our tests, and can be under half the real one."]}, "run_times": {"this_property": ["r²SCAN relaxation in a fixed cell for the elastic constants, 4 runs (5 atoms, 243 k-points): from 12 s (4 steps) to 17 s (5 steps) on 4 vCPUs (AMD EPYC), summing to 60 s."]}}